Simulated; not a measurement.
{"formula": "RbLaW2O8", "space_group": "C2/m", "property": "point defect", "of": {"defect": "N on O's site", "site": ["O", "4i", 0.4859, 0, 0.6547]}, "method": {"name": "r²SCAN supercell at one k-point, searched from several starting structures in PBEsol, relaxed in VASP, given its energies by single points in our DFT code, corrected for its size, and set against HSE06's band edges", "program": "VASP 6.6.1 for the supercells' structures, with our DFT code for their energies, our DFT code for the band edges and the permittivity, and pydefect 0.10.1 for the correction", "known_error": "Twenty-four acceptors' levels were 0.26 eV from measured ones on average, and mostly too deep; formation energies were 0.5 eV off for Schottky and Frenkel pairs, nearly all in halides, and a like calculation of neutral oxygen vacancies was 0.8 eV off. All those tests but the oxygen vacancies' had VASP's energies for the supercells, and not our DFT code's. The cells weren't relaxed again in our DFT code, which would usually change the energies only slightly. A capture's relaxation and emission peak are more sensitive to that."}, "notes": ["No charge more positive than +3 was calculated, though it may reach one, so a level may be missing, and the formation energy too high. Only the nearest neighbours are listed, so longer bonds may be left out. In such a compound of W, HSE06's gap may be too wide as well as too narrow, and the levels' depths err with it. The edges' error also passes into the formation energies of charged states, and of those with a shallow or localised carrier.", "The remaining notes are on the crystal's structure and ground state.", "In a wide-gap oxide of Ti, V, Nb, Ta, Mo or W, the gap in r²SCAN is typically 0 to 15% below the measured edge of absorption, by our tests."], "caution": "Some of these results are doubtful; see the notes after them.", "structure": {"cell": {"a": 10.39, "b": 10.941, "c": 7.682, "beta": 126.03}, "sites": [["Rb", "4i", 0.1853, 0, 0.5322], ["La", "4g", 0, 0.1973, 0], ["W", "4h", 0, 0.3369, 0.5], ["W", "4i", 0.3024, 0, 0.0672], ["O", "4i", 0.0836, 0, 0.9084], ["O", "4i", 0.4859, 0, 0.6547], ["O", "8j", 0.0438, 0.2389, 0.3571], ["O", "8j", 0.1667, 0.3745, 0.0519], ["O", "8j", 0.2154, 0.3743, 0.7307]], "relaxed_in": "r²SCAN", "starting_structure": "a measured one from the Crystallography Open Database"}, "values": {"host_band_gap_eV": 5.2, "stable_charges": null, "transition_levels": [{"charges": "+3/+1", "above_valence_band_eV": null, "below_conduction_band_eV": null}, {"charges": "+1/0", "above_valence_band_eV": null, "below_conduction_band_eV": null}, {"charges": "0/-1", "above_valence_band_eV": 2.22, "below_conduction_band_eV": 2.97}], "formation_energy_with_fermi_level_at_valence_band_top_eV": {"+3": null, "+2": -0.29, "+1": null, "0": 2.58, "-1": 4.8}, "formation_energy_with_fermi_level_in_mid_gap_eV": 2.2, "growth_for_these_energies": {"favours_the_defect": "most", "chemical_potentials_from_elements_at_0_K_eV": {"N": -1.03, "O": -3.39}, "in_equilibrium_with": ["N₂ gas at 1000 K and 1 bar", "elemental W", "solid La₂WO₆ from the Materials Project", "solid Rb₂WO₄ from the Materials Project"]}, "unpaired_electrons": {"+3": null, "+1": null, "0": 1, "-1": 0}, "capture_of_a_carrier": {"charge_before": 0, "captures": "electron", "zero_phonon_line_eV": 2.97, "relaxation_energy_eV": 1.12, "mean_phonon_energy_meV": 59, "huang_rhys_factor": 19.0, "classical_barrier_to_nonradiative_capture_eV": 0.77, "emission_peak_if_radiative_eV": 1.86, "emission_width_at_300_K_eV": 0.67}}, "ground_state": {"method": "r²SCAN", "program": "our DFT code", "energy_above_hull_meV_per_atom": 0, "magnetic_order": "none"}, "notes_on_the_results": {"notes": ["Charges from +3 to −1 were calculated, in a supercell of 96 atoms whose images lie 10.9 Å apart. There, at one mean-value k-point, away from Γ, VASP relaxed 18 defect structures with PBEsol, and then, with r²SCAN, the best at each charge that the defect held. A relaxation stops, often at its first step in the second functional, once it is predicted to gain under 4 meV more in the first or 8 meV in the second, and that gain is counted. One that runs out of steps may have up to 50 meV left. The size correction (after Kumagai and Oba) uses a static permittivity of 12.3 to 14.2 by axis. Of three sites it is on the one that is lowest at a charge of −1, by 0.07 and 0.17 eV in PBEsol. Its other charges were started only there, and on another site its levels may differ. Of the five sites that O has, only three were calculated.", "Aligned by the mean electrostatic potential, HSE06's valence-band top lies 0.72 eV below r²SCAN's, and its conduction-band bottom 0.46 eV above r²SCAN's, whose gap is 4.01 eV with the supercell's settings. These values leave out spin–orbit coupling, which narrows the ground state's gap by 0.08 eV. Unless it is said below, a deep level stays put while those edges move, so its depth changes by that edge's shift.", "The formation energies and levels are from single points in our DFT code with r²SCAN, at the same k-point, on the structures that VASP relaxed: the perfect cell's and the defect's at charges of +3, +2, +1, 0 and −1. The elements' energies are our DFT code's too, as the chemical potentials are. The structures, the spins, the orbitals that decide which states count and the relaxation that follows a capture are VASP's. So are r²SCAN's own gap and band edges above, and the energy by which the perfect crystal traps a carrier, which therefore compares only roughly with the energies here.", "A charge between +3 and +1 may be stable too.", "At a charge of −1, it has 3 W at 1.93 to 2.10 Å and 1 Rb at 2.74 Å, where O had 3 W at 1.97 to 2.20 Å and 1 Rb at 2.68 Å. At a charge of 0, with one unpaired electron and 58% of the atoms' spin on one N, it has 3 W at 2.02 to 2.16 Å, 3 O at 2.45 Å and 1 Rb at 2.78 Å, where O had 3 W at 1.97 to 2.20 Å, 3 O at 2.51 to 2.56 Å and 1 Rb at 2.68 Å. At a charge of +1, it has 1 O at 1.56 Å and 3 W at 2.04 to 2.23 Å, where O had 3 W at 1.97 to 2.20 Å and 1 Rb at 2.68 Å (of which 1 Rb is now 2.99 Å away), and lies 0.4 Å off the site. At a charge of +3, it has 2 O at 1.43 Å and 2 W at 2.00 to 2.14 Å, where O had 3 W at 1.97 to 2.20 Å and 1 Rb at 2.68 Å (of which 1 Rb is now 3.66 Å away and 1 W is now 3.25 Å away), and lies 1.3 Å off the site.", "At a charge of 0 the defect can capture an electron from the conduction-band bottom, which frees 2.97 eV. The atoms then move, by 3.1 amu^½ Å in mass-weighted distance, and give 1.12 eV to phonons, so the emission peaks at 1.86 eV. Of that relaxation, 0.32 eV is the correction for the cell's size, mostly for the ions' polarisation beyond it. The motion and its forces are only those within the cell. By the forces that set off that motion, the phonons' mean energy is 59 meV, and so the Huang–Rhys factor is 19. That makes the band 0.60 eV wide at half its height in the cold, and 0.67 eV at 300 K. The two states' parabolas cross 0.77 eV up, which is the classical barrier to capture without light. Any error in HSE06's gap passes into these energies. Stiff modes rule the phonons' mean energy, so the Huang–Rhys factor is a lower bound. The electron is taken from its band's edge, though by this method it first traps itself in this crystal, by 0.73 eV, which would lower the zero-phonon line by as much. In our tests in GaN, this method's emission peaks were 0.15 to 0.9 eV too low.", "N₂ and O₂ are taken as no richer than at 1000 K and 1 bar, and all else is at 0 K. With the Fermi level near enough to the valence-band top, or less than 0.40 eV below the conduction-band bottom, its energy is below zero, so it would form until it had pushed the Fermi level back.", "Another form of this crystal is 2 meV per atom lower, so this one may be unstable to a distortion that this supercell can't hold.", "With two or more holes, this defect may have a lower structure than the search found, since the atoms around it can then bond or move in more ways than were tried. So the values that this is likeliest to change aren't given, and the others are for the structures that were found."]}, "run_times": {"this_property": ["Our DFT code, r²SCAN single point (24 atoms, 3×3×3 k-mesh): 12 s on 4 vCPUs (Intel Xeon 6975P-C).", "Our DFT code, HSE06 single point with band energies (24 atoms, 16 k-points, bands at 4 k-points): 57 s on 16 vCPUs (AMD EPYC).", "Our DFT code, r²SCAN single point with band energies (24 atoms, 60 k-points, bands at 4 k-points): 9 s on 16 vCPUs (Intel Xeon).", "Our DFT code, r²SCAN DFPT Γ-point phonons, permittivity and Born charges with their ground state (24 atoms, 3×3×3 k-mesh, further k-points of its own for the field's response): 6 s on one H100 GPU.", "pydefect, finite-size charge corrections, 21 runs: 2 to 4 s each on 4 vCPUs, summing to 54 s.", "Our DFT code, r²SCAN single point, 6 runs (96 atoms, 1 k-point): from 83 s to 2.8 min (spin-polarised, charged cell) on 4 vCPUs (Intel Xeon), summing to 11 min.", "Its runs, timed or not, include those on the perfect crystal, and any on an element, but not those behind its hull of competing phases."]}}